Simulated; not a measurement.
{"formula": "Pt3Te2", "space_group": "C2/c", "property": "relaxed structure and formation energy", "method": {"name": "r²SCAN", "program": "our DFT code", "known_error": "On compounds other than oxides and halides in our tests, it missed measured formation enthalpies by 0.06 eV per atom and volumes by 1.6% on average. Its competing phases and elements may have used any of our builds. Put on one zero, their energies agreed within 0.13 meV per atom in nine of ten, but about one magnetic run in fifty ended in another state."}, "notes": ["A learned potential took the relaxation's first steps, and DFT finished it. No distortion of lower symmetry was looked for, except any that an order of spins or orbitals brings, so the crystal may be unstable against one.", "The values with spin–orbit coupling rest on a further run, with no atom moved. All the others leave it out. In our tests on six compounds, our DFT code and VASP differed by 0.01 eV per atom on average in the coupling's effect on the formation energy.", "The hull is built from a list of measured and predicted phases of these elements, in the same method. Most of those were relaxed by a learned potential and then loosely by DFT, which in a few left the potential's cell as it was.", "In our tests the cohesive energies of 22 transition metals missed by 0.4 eV per atom on average, and a compound carries its elements' errors in proportion.", "The states at the Fermi level are averaged over about 0.1 eV.", "A label such as Pt1 counts that element's sites, in the structure's order.", "The formation energy is relative to fcc Pt and trigonal Te."], "structure": {"cell": {"a": 11.681, "b": 6.782, "c": 5.287, "beta": 106.84}, "sites": [["Pt", "4e", 0, 0.0989, 0.25], ["Pt", "8f", 0.1149, 0.4211, 0.1064], ["Te", "8f", 0.1521, 0.2005, 0.7079]], "relaxed_in": "r²SCAN", "before_relaxation": {"source": "a calculated one from the Alexandria database", "space_group": "C2/c", "cell": {"a": 11.715, "b": 6.9, "c": 5.249, "beta": 106.32}, "sites": [["Pt", "4e", 0, 0.0875, 0.25], ["Pt", "8f", 0.1143, 0.4139, 0.1156], ["Te", "8f", 0.1525, 0.2098, 0.7026]]}}, "values": {"formation_energy_eV_per_atom": -0.2, "energy_above_hull_meV_per_atom": 106, "cohesive_energy_eV_per_atom": 4.52, "band_gap_eV": 0.0, "states_at_fermi_level_per_eV_per_atom": 0.4, "unenhanced_sommerfeld_coefficient_mJ_per_K2_per_mol_of_atoms": 0.94, "density_g_per_cm3": 13.92, "volume_Å3_per_atom": 20.05, "magnetic_order": "none", "formation_energy_with_spin_orbit_eV_per_atom": -0.15, "band_gap_with_spin_orbit_eV": 0.0, "states_at_fermi_level_with_spin_orbit_per_eV_per_atom": 0.41, "dimensions_of_bonding": 3, "is_polar": false, "nearest_neighbours_Å": {"Pt–Te": 2.63}, "neighbours": {"Pt1": "4 Te (2 at 2.65 and 2 at 2.75 Å) and 4 Pt (2 at 2.78 and 2 at 2.96 Å)", "Pt2": "3 Te (1 at 2.63, 1 at 2.72 and 1 at 2.74 Å) and 4 Pt (1 at 2.78, 1 at 2.81 and 2 at 2.85 Å) [2 more Te at 3.42 to 3.43 Å]", "Te": "5 Pt at 2.63 to 2.75 Å"}, "lowest_mixture_of_other_formulas": [{"formula": "PtTe", "space_group": "R-3m", "share_of_atoms": 0.8, "formation_energy_eV_per_atom": -0.381, "structure_is_from": "the Materials Project"}, {"formula": "Pt", "share_of_atoms": 0.2}], "energy_above_that_mixture_meV_per_atom": 106}, "notes_on_the_results": {"notes": ["Through its 4 Te, Pt1 shares edges with 2 Pt, and corners with 12 Pt (Pt–Te–Pt 92 to 132°). Through its 3 Te, Pt2 shares an edge with 1 Pt, and corners with 10 Pt (Pt–Te–Pt 64 to 132°).", "Another structure of this formula, one from Alexandria in space group R32, lies 63 meV per atom below the crystal. That structure has a formation energy of −0.263 eV per atom and 21.3 Å³ per atom, and is listed with 5 atoms in its primitive cell. On its own mesh of k-points, that structure's gap is zero in r²SCAN.", "No lower state came from starting with parallel spins."]}, "run_times": {"relaxation_and_ground_state": ["The learned potential PET-MAD, first guess at the structure, which DFT may not use (10 atoms): 14 s on 4 vCPUs (AMD EPYC).", "Our DFT code, r²SCAN single point, 2 runs (10 atoms): 11 s (189 k-points, light settings) and 20 s (50 k-points, spin-polarised) on 4 vCPUs (AMD EPYC).", "Our DFT code, r²SCAN single point, 3 runs (10 atoms): from 10 s (189 k-points, spin-polarised, light settings) to 12 s (480 k-points) on 16 vCPUs (AMD EPYC), summing to 33 s.", "Our DFT code, r²SCAN relaxation (10 atoms, 189 k-points, 6 steps): 13 s on 16 vCPUs (AMD EPYC).", "Our DFT code, r²SCAN single point with band energies (10 atoms, 252 k-points, bands at 326 k-points): 19 s on 16 vCPUs (AMD EPYC).", "Our DFT code, r²SCAN single point with density of states (10 atoms, 105 k-points, 840-point k-mesh for the density of states): 12 s on 16 vCPUs (AMD EPYC).", "Our DFT code, r²SCAN+SOC single point with density of states (10 atoms, 105 k-points, 840-point k-mesh for the density of states): 38 s on 16 vCPUs (AMD EPYC).", "Together these used 34 vCPU-minutes."]}}